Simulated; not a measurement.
{"formula": "Mg6PdGa", "space_group": "I4/mmm", "property": "plasma frequency and Fermi velocity", "method": {"name": "r²SCAN", "program": "The DFT code and BoltzTraP2 26.3.1", "known_error": "In our tests on 28 metals, its plasma frequencies missed the measured ones by 13% in the median and were mostly too high, most of all in the magnets Fe and FeSn, at 1.7 and 2.6 times the measured."}, "notes": ["BoltzTraP2 interpolated the bands from 840 irreducible k-points. The sums over the Fermi surface are at 300 K, without spin–orbit coupling. The plasma frequency is Drude's, unscreened. All electrons are taken to have one mean free path λ, which isn't calculated. Correlations that make electrons heavier are left out."], "values": {"plasma_frequency_eV": 6.3, "rms_fermi_velocity_1e5_m_per_s": 10.3, "resistivity_times_mean_free_path_1e-16_ohm_m2": 13.2, "lowest_plasma_frequency_eV": 5.71, "highest_plasma_frequency_eV": 6.57, "resistivity_times_mean_free_path_along_best_axis_1e-16_ohm_m2": 12.2, "resistivity_times_mean_free_path_along_worst_axis_1e-16_ohm_m2": 16.1}, "structure": {"cell": {"a": 4.603, "c": 14.801}, "sites": [["Mg", "4e", 0, 0, 0.2476], ["Mg", "8g", 0, 0.5, 0.1067], ["Pd", "2a", 0, 0, 0], ["Ga", "2b", 0, 0, 0.5]], "relaxed_in": "r²SCAN", "starting_structure": "a calculated one from the Alexandria database"}, "ground_state": {"method": "r²SCAN", "program": "dft", "energy_above_hull_meV_per_atom": 60, "magnetic_order": "none"}, "notes_on_the_results": {"notes": ["The plasma frequency is 6.57 eV in the ab plane and 5.71 along c, with a root mean square of 6.30. On their own k-mesh, these sums have 0.28 states per eV and atom at the Fermi level.", "The resistivity times λ is 12.2 × 10⁻¹⁶ Ω m² in the ab plane and 16.1 along c, with a harmonic mean of 13.2."]}, "run_times": {"this_property": ["r²SCAN single point with band energies, 2 runs (8 atoms, 288 k-points): 13 s (bands at 60 k-points) and 15 s (bands at 153 k-points) on 4 vCPUs (Intel Xeon).", "r²SCAN single point with band energies, 5 runs (8 atoms, 288 k-points): from 5 s (bands at 338 k-points) to 7 s (bands at 840 k-points) on 16 vCPUs (AMD EPYC), summing to 30 s.", "BoltzTraP2, band interpolation and Boltzmann transport, 4 runs (8 atoms, 5 bands): from 11 s (60 irreducible k-points) to 11 s (840 irreducible k-points) on 4 vCPUs (AMD EPYC), summing to 44 s.", "Together these used 13 vCPU-minutes."]}}